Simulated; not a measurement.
{"what": "Modifying a surface, as before an etch: added HF, on β-Si₃N₄(0001) with 6.0 OH and 6.0 NH per nm²", "coverage": "2 HF molecules in the cell, which is 1.3 per nm², or 2/3 for each (1×1) cell of the unreconstructed face", "series": "The coverage changes, through 1, 2, 4, 6 and 8 in the cell.", "method": "Plane-wave PAW DFT in our DFT code, with a smooth cutoff centred on 570 eV, a Γ-centred 2×2 mesh, a dipole correction, and Gaussian smearing of 0.02 eV, extrapolated to zero. Slabs and gases were relaxed in r²SCAN+rVV10. RPBE, rev-vdW-DF2 and HSE06 are single points on the r²SCAN+rVV10 structures and lattice, and of those only rev-vdW-DF2 has dispersion. The cell keeps the untreated lattice, so a modified layer can be strained. Energies have no zero-point, thermal or spin–orbit terms, and none is a barrier. Each slab's energy had a search for lower electronic states, spin-polarised ones included (a lighter one in HSE06). Each gas is the lowest of a few shapes, in each functional's own lowest spin, which needn't be the measured ground state.", "starting_surface": "H₃₆N₆₀O₉Si₄₅, over 149.9 Å². The slab was cut from the bulk crystal, with five atomic planes. Its lowest layers are held at the bulk's places, and their cut bonds are capped with H. Its top was annealed with the learned potential PET-MAD-S 1.6, and r²SCAN+rVV10 then chose among several forms. The crystal's own narrow channels run straight through the slab, to its held back. Its lowest empty level lies at its back.", "search": "Basin hopping with short anneals, on the learned potentials PET-MAD-XS and PET-MAD-S (1.6), which have no spin, tried 4,401 structures, with the added atoms on the surface, in its bonds and beneath it. From the lowest, 200 more were tried on another learned potential. The lowest structures at a neighbouring coverage (after a further search) and with other added elements were also tried here, first on a learned potential. The structure shown was missed by this coverage's own search, and found by a further search from a neighbouring coverage's lowest. The surface's own atoms could move, but none was added or lost. A structure didn't count if a molecule had come off (but for a hydride that hydrogen bonds hold), if two like added atoms had bonded, if one lay among the held atoms, or if it stood over 6 Å above the starting top. DFT calculated 22 of them and relaxed 19, with PET-MAD-S choosing the optimiser's steps. The lowest in this cell needn't be the real surface's form, nor one that it can reach.", "known_errors": "This surface's values haven't been checked against measurements. On elemental metals, r²SCAN+rVV10 overbound 14 measured adatoms by a mean 12% of their bonds (0.41 eV), and RPBE erred by 5%. Against nine measured enthalpies of reactions among main-group gases, the bare electronic energies were off by a mean 2% (0.16 eV) in r²SCAN+rVV10, 8% in RPBE, 5% in rev-vdW-DF2 and 2% in HSE06. Against four of tungsten's fluorides, which also lack spin–orbit coupling, r²SCAN+rVV10 overbound by a mean 7% (0.9 eV). Removal energies haven't been checked against measurements, and aren't etch rates. They can jump by several eV between coverages, with how well the hole heals. Of about 1,600 whose remaining atoms another calculation also reached, a fifth were over 10% lower with the rest in its lowest known form. RPBE's removal energies can be far below the others'. In one test each on Si, TiN and HfO₂, relaxing the slabs in RPBE at its own volume raised them by 1, 5 and 19% (up to 0.65 eV), which closed under a fifth of that difference. A second search, twice as hard and from another seed, ended over 0.05 eV a cell above or below the first in 3 of 78 plain overlayers, and in 33 of 76 rebuilt layers. Those 33 differed by a median 3% of the mean reaction energy (0.04 eV), and four by over 10%. On the same structures and one k-point, VASP differed from our DFT code by a mean 0.7% in both 173 reaction energies (0.01 eV) and 100 removal energies (0.03 eV). Lower structures can still have been missed. A rebuilt layer's shift of levels depends on the structure that its search ended in, which all the methods share. In 76 such layers a second search moved it by a mean 22% (0.24 eV) in r²SCAN+rVV10, and by up to 2 eV, with a change of sign. It moved 78 plain overlayers' shifts by a mean 4%, and seven of those by 0.05 to 0.5 eV.", "lowest_structure_in_r²SCAN+rVV10": "Back bonds broken in the cell: 11 (5 of them to the starting surface's bridging OH, NHₓ or F). Added atoms that lie beneath a neighbour, other than H on N, O or a halogen: 0. Atoms other than H, N, O, S and halogens that lie over 1.2 Å from the starting places that they best match: 3 Si (up to 4.0 Å). Still whole: 0 of the 2 HF. New bonds among the surface's own atoms: 5 Si–N. New bonds to the starting surface's terminal groups aren't counted, though those can take part. Formed, and still on the surface: 1 NH₃.", "reaction_energies_eV (negative is downhill)": [{"reaction": "HF(g) → HF(surface, split or whole)", "methods_on_its_sign": "they agree, but in r²SCAN+rVV10 the starting surface's own lower form could account for its being downhill"}], "taking_off_an_atom": {"about": "The energy to take one atom of the surface into the gas, alone or with ligands from within 5 Å. PET-MAD-S ranked up to 12 unlike atoms that have enough within that reach, mostly with only their own and the nearest others, and DFT relaxed what the easiest of those left behind. That had no further search, so each value is an upper bound on its reaction's energy in this cell. A lone atom was taken from a modified site. Bonds and moves are net changes, since a like atom can drop into the hole. Only these products were tried.", "from_this_surface": [{"leaves_as": "NH₃(g)", "its_unpaired_electrons_in_r²SCAN+rVV10": 0, "energy_eV": {"RPBE": 0.41, "rev-vdW-DF2": 0.72, "HSE06": 0.55}, "methods_on_the_sign": "they agree", "its_ligands": "It had 3 of its 3 ligands already.", "atoms_tried": 9, "largest_move_of_the_rest_Å": 0.37}]}, "the_modified_layer": {"about": "All in r²SCAN+rVV10, as means over each group. For the surface's own atoms, two numbers are the values before and after the modification. Bonds are judged by distance. A back bond joins two of the starting surface's atoms, other than H and terminal groups, and counts as broken once it's 25% longer or another atom has gone into it. ICOHP (more negative for a stronger covalent bond, and not a bond energy) and the bond order ICOBI come from our DFT code's own, still provisional projection, and compare only between bonds of the same elements. Bader's charges are left out where their basins are in doubt. Löwdin's depend on the projection, and show only trends. The starting surface already has atoms like the added ones, so which count as added, here and in the structure, goes only by matching their places, and differs from the net change. That also counts any contact that has only slipped across our limit for a bond, with hardly a move.", "added_atoms": [{"atoms": "2 F, bonded to 1 Si", "height_over_those_Å": 1.29, "Bader_charge_e": -0.89, "Löwdin_charge_e": -0.48, "F–Si": {"length_Å": 1.608, "ICOHP_eV": -8.54, "ICOBI": 0.62}}, {"atoms": "2 H, bonded to 1 N", "height_over_those_Å": 0.76, "Bader_charge_e": 0.38, "Löwdin_charge_e": 0.33, "H–N": {"length_Å": 1.014, "ICOHP_eV": -8.75, "ICOBI": 0.87}}], "net_change_in_the_count_of_H_atoms, by_their_bonds_to_atoms_other_than_H": {"H on N": 6, "H on O": -4}, "lowest_and_highest_added_atom_over_the_starting_top_Å": [-1.53, 2.65], "mean_distance_to_the_nearest_like_added_atom_Å": {"F": 7.56, "H": 5.63}, "the_surface's_atoms": [{"atoms": "1 N, bonded to 1 H of the added atoms", "rise_Å": 0.25, "Bader_charge_e": [-2.4, -1.99], "change_of_Löwdin_charge_e": 0.09, "back_bonds_an_atom": {"before": 3.0, "kept": 2.0, "broken": 1.0}, "kept_back_bonds": {"to": "Si", "length_Å": [1.716, 1.712], "ICOHP_eV": [-8.23, -8.47], "ICOBI": [0.788, 0.826]}}, {"atoms": "1 lifted N, bonded to 1 H of the added atoms", "rise_Å": 3.04, "Bader_charge_e": [-2.01, -1.1], "change_of_Löwdin_charge_e": 0.2, "back_bonds_an_atom": {"before": 2.0, "kept": 0.0, "broken": 2.0}}, {"atoms": "2 Si, bonded to 1 F of the added atoms", "rise_Å": -0.05, "Bader_charge_e": [3.22, 3.26], "change_of_Löwdin_charge_e": 0.14, "back_bonds_an_atom": {"before": 4.0, "kept": 3.0, "broken": 1.0}, "kept_back_bonds": {"to": "N", "length_Å": [1.735, 1.709], "ICOHP_eV": [-8.11, -8.48], "ICOBI": [0.784, 0.81]}}], "broken_back_bonds_in_the_cell": 11, "held_by_hydrogen_bonds_alone": {"NH₃": 1}}, "levels_eV": {"about": "The edges are the highest filled and lowest empty levels on the mesh, from the vacuum over the top face. The whole slab's are often states of its untreated back, so the upper half's take only levels with a third or more of their weight above about the starting slab's middle, and can jump by 1 eV or more as a level crosses that share. They are a thin slab's, which may be surface states, and aren't the bulk's ionisation energy or electron affinity.", "edges": {"r²SCAN+rVV10": {"before": {"whole_slab": [-6.61, -1.92], "upper_half": [-6.83, -1.44]}, "after": {"whole_slab": [-5.48, -0.99], "upper_half": [-5.62, -0.99]}}, "HSE06": {"before": {"whole_slab": [-7.24, -2.17], "upper_half": [-7.47, -1.27]}, "after": {"whole_slab": [-6.12, -1.05], "upper_half": [-6.27, -0.97]}}}, "rise_of_the_vacuum_level_over_the_held_atoms'_potential": {"RPBE": -1.07, "rev-vdW-DF2": -1.11, "HSE06": -1.11}}, "other_structures": {"others_that_r²SCAN+rVV10_relaxed_to_within_0.01_to_0.2_eV_a_cell": 5, "some_with_other_sites_or_bonds (which needn't be the next lowest)": [{"r²SCAN+rVV10_energy_above_this_one_eV_a_cell": 0.14, "added_atoms": "1 F bonded to 1 H; 1 F bonded to 1 Si; 1 H bonded to 1 F; 1 H bonded to 1 N. Broken bonds of the surface's own: 2."}, {"r²SCAN+rVV10_energy_above_this_one_eV_a_cell": 0.26, "added_atoms": "2 H bonded to 1 N; 1 F bonded to 1 Si; 1 F held by hydrogen bonds alone. Broken bonds of the surface's own: 2."}, {"r²SCAN+rVV10_energy_above_this_one_eV_a_cell": 0.36, "added_atoms": "2 F bonded to 1 Si; 2 H bonded to 1 O. Broken bonds of the surface's own: 0."}]}, "structure": {"about": "Relaxed in r²SCAN+rVV10, in Cartesian Å, and without its 60 deepest atoms.", "cell": [[13.158, 0.0, 0.0], [-6.579, 11.395, 0.0], [0.0, 0.0, 28.0]], "added": ["H 4.83 1.51 12.97", "H 9.36 0.07 9.96", "F 4.62 2.41 8.83", "F -1.96 6.24 8.79"], "others": ["H 2.71 6.61 12.71", "H 9.76 3.68 12.14", "N 4.56 1.34 12.01", "H 1.36 5.99 11.91", "H -3.01 11.31 11.86", "N 2.25 6.44 11.83", "O 9.22 2.97 11.79", "H 3.86 2.04 11.78", "O -3.71 10.61 11.71", "H 5.37 1.56 11.43", "H 6.68 9.44 11.25", "O 4.26 7.68 10.67", "Si 2.66 7.37 10.49", "Si -4.67 10.92 10.45", "Si 8.39 3.31 10.43", "N 7.08 9.87 10.43", "O 7.12 2.22 10.39", "O 8.26 4.92 10.34", "O 1.96 8.85 10.33", "O 1.81 1.15 10.31", "O 0.06 5.30 10.30", "H 4.49 8.50 10.19", "H -0.65 5.93 10.16", "H -3.80 7.61 9.98", "H 2.92 3.85 9.84", "H -0.70 10.34 9.78", "H 5.79 6.56 9.76", "H -0.61 2.95 9.71", "N 8.52 7.51 9.43", "H 5.41 10.35 9.43", "N 1.95 11.37 9.40", "N 2.03 3.74 9.37", "Si 1.44 9.75 9.08", "Si 7.94 5.93 9.08", "Si 1.14 5.18 9.07", "Si 1.45 2.15 9.06", "Si 7.75 9.01 9.04", "Si 7.76 1.45 9.03", "N 2.21 6.54 9.02", "N -0.25 9.91 8.98", "N -0.23 2.39 8.96", "O 4.65 9.95 8.95", "N 6.28 6.16 8.95", "N 8.95 2.70 8.93", "N -4.24 10.27 8.91", "H 10.52 0.80 8.30", "H 3.94 4.57 8.29", "H -2.67 8.42 8.29", "N 4.42 0.04 7.61", "N 8.51 5.19 7.60", "N -2.16 3.86 7.60", "N 4.35 7.63 7.60", "N 6.80 1.44 7.59", "N 1.94 9.00 7.59", "N 6.80 8.99 7.59", "N 1.96 1.38 7.58", "N 0.24 5.23 7.57", "Si 2.64 7.40 7.57", "Si 5.08 9.18 7.56", "Si 9.29 3.63 7.56", "Si -1.17 10.02 7.55", "Si -3.87 11.20 7.55", "Si -1.17 2.44 7.54", "Si 5.09 1.59 7.53", "Si 5.37 6.23 7.53", "Si -1.46 5.40 7.51", "N 11.00 1.07 7.45", "N -2.18 8.67 7.44", "N 4.38 4.87 7.43", "N 8.77 0.01 6.15", "N 8.76 7.59 6.15", "N 2.18 3.79 6.13", "Si 8.08 6.00 6.12", "Si 1.51 9.81 6.11", "Si 7.74 8.99 6.11", "Si 1.51 2.20 6.11", "Si 7.75 1.40 6.11", "N 8.76 2.81 6.11", "N 2.16 6.60 6.10", "N 4.62 10.01 6.10", "Si 1.16 5.19 6.10", "N -4.41 10.40 6.10", "N 6.36 6.21 6.10", "N -0.21 10.01 6.10", "N 4.62 2.42 6.09", "Si 10.49 0.20 6.09", "N -0.21 2.41 6.09", "N -1.96 6.22 6.09", "Si -2.68 7.80 6.09", "Si 3.89 4.00 6.08"]}, "run_times": ["r²SCAN+rVV10 relaxation of the starting surface in our DFT code, with other functionals' single points (150 atoms): 835 s on 16 vCPUs (AMD EPYC).", "r²SCAN+rVV10 relaxations of a gas in our DFT code, with other functionals' single points, 2 runs (2 to 4 atoms): 56 to 1,851 s each on 8 vCPUs (AMD EPYC).", "relaxations with the treatment undone, on the learned potential PET-MAD-S (1.6): 33 s on 16 vCPUs (Intel Xeon 6975P-C).", "HSE06 single points in our DFT code, from r²SCAN+rVV10's states, 2 runs (150 to 154 atoms): 35 to 63 s each on one H100.", "basin hopping on the learned potentials PET-MAD-XS and PET-MAD-S (1.6), 3 runs (154 atoms): 3,358 to 4,895 s each on 16 vCPUs (AMD EPYC).", "random changes to structures, with no calculation: 11 s on 4 vCPUs (AMD EPYC).", "relaxations with a learned potential, and not DFT, 3 runs (154 atoms): 2 to 41 s each on one shared H100.", "r²SCAN+rVV10 relaxations of a coverage's candidates in our DFT code, with other functionals' single points, 2 runs (154 atoms): 730 to 2,820 s each on 16 vCPUs (AMD EPYC).", "r²SCAN+rVV10 relaxations of the surfaces that products leave behind, in our DFT code, with other functionals' single points (150 atoms): 504 s on 16 vCPUs (AMD EPYC)."]}